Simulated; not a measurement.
{"formula": "InGeO3", "space_group": "C2/c", "property": "band gap", "method": {"name": "HSE06, without phonons or spin–orbit coupling, but for the values that name the coupling", "program": "dft", "known_error": "In our tests on 31 oxides and halides of Zn, Cd, Ga, In, Ge, Sn or Sb, HSE06's gap was nearly always narrower than the measured one, by 0.55 eV on average."}, "values": {"band_gap_eV": 2.87, "gap_type": "direct", "valence_top_at": "Γ", "conduction_bottom_at": "Γ", "least_direct_gap_eV": 2.87, "band_gap_with_spin_orbit_eV": 2.87}, "structure": {"cell": {"a": 10.461, "b": 9.669, "c": 5.635, "beta": 104.34}, "sites": [["In", "4e", 0, 0.1067, 0.25], ["In", "4e", 0, 0.6884, 0.25], ["Ge", "8f", 0.2173, 0.4111, 0.3027], ["O", "8f", 0.1118, 0.0614, 0.6218], ["O", "8f", 0.1491, 0.491, 0.5289], ["O", "8f", 0.1563, 0.2464, 0.2383]], "relaxed_in": "r²SCAN", "starting_structure": "a calculated one from the Open Quantum Materials Database"}, "ground_state": {"method": "r²SCAN", "program": "dft", "energy_above_hull_meV_per_atom": 134, "band_gap_eV": 2.19, "magnetic_order": "none"}, "notes_on_the_results": {"notes": ["Spin–orbit coupling doesn't change the gap in r²SCAN on this structure, and so is taken not to change HSE06's."]}, "run_times": {"this_property": ["HSE06 single point with band energies (20 atoms, 36 k-points, bands at 4 k-points): 37 s on 16 vCPUs (AMD EPYC).", "r²SCAN+SOC single point with band energies (20 atoms, 36 k-points, with a search for the band edges over many further k-points): 23 s on 16 vCPUs (AMD EPYC).", "Together these used 16 vCPU-minutes.", "Of these, the runs added for a study of the band edges with spin–orbit coupling (methods run: r²SCAN+SOC) used 6.1 vCPU-minutes.", "A calculation may also rest on runs that weren't added for it."]}}